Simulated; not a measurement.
{"formula": "TiN", "space_group": "P6_3/mmc", "property": "Bader charges", "method": {"name": "r²SCAN, with Bader's analysis of the density", "program": "our DFT code", "known_error": "In our tests on over 100 crystals, our DFT code's and VASP's mean charges of an element differed by 0.01 e in the median, and by about 0.3 e at most, in perchlorates, where our DFT code's match a calculation with all the electrons."}, "notes": ["A Bader charge is not an oxidation state: in a salt it's usually smaller, and in an alloy it also counts how the atoms share the space.", "Our own script averages the atoms' charges, and gives any maximum of the density on a bond between two like atoms of a non-metal or metalloid to those atoms.", "Electrons between the atoms, as in an electride, count as an atom's unless the density has a maximum there."], "structure": {"cell": {"a": 3.492, "c": 4.212}, "sites": [["Ti", "2c", "1/3", "2/3", 0.25], ["N", "2d", "1/3", "2/3", 0.75]], "relaxed_in": "r²SCAN", "starting_structure": "a calculated one from the Alexandria database"}, "values": {"mean_charges_e": {"Ti": 1.81, "N": -1.81}, "mean_basin_volumes_Å3": {"Ti": 8.6, "N": 13.7}}, "ground_state": {"method": "r²SCAN", "program": "our DFT code", "energy_above_hull_meV_per_atom": 110, "magnetic_order": "none"}, "notes_on_the_results": {"notes": ["The remaining notes are on the crystal's structure and ground state.", "The crystal lies 110 meV per atom above another structure of this formula, a measured one (COD 1100036) in space group Fm-3m."]}, "run_times": {"this_property": ["Our DFT code, r²SCAN single point with Bader charges (4 atoms, 5,776 k-points): 8 s on 4 vCPUs (AMD EPYC)."]}}